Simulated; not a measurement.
{"formula": "NiPdGe", "space_group": "P4/nmm", "property": "electric field gradients and quadrupole couplings", "method": {"name": "r²SCAN", "program": "our DFT code", "known_error": "In our tests on 74 crystals, 83 quadrupole couplings of various elements lay typically 10% from the measured ones, and within 25% four times in five, though small ones can be far off."}, "notes": ["The gradients are for atoms at rest. Vzz is the tensor's principal value of largest size. A coupling is the size of eQVzz/h, for the isotope's tabulated quadrupole moment Q (Stone, IAEA, INDC(NDS)-0833, 2021).", "The gradient at Ni is less sure than the known error says. In our repeats of gradients over 0.3 × 10²¹ V/m² that passed our other checks, our DFT code's and VASP's sizes differed by over a quarter at 17 of 48 sites of Ni and 12 of 44 of Ir, against 4% of all others."], "caution": "Some of these results are doubtful; see the notes after them.", "structure": {"origin_choice": 2, "cell": {"a": 3.609, "c": 6.215}, "sites": [["Ni", "2a", 0.75, 0.25, 0], ["Pd", "2c", 0.25, 0.25, 0.3603], ["Ge", "2c", 0.25, 0.25, 0.756]], "relaxed_in": "r²SCAN", "starting_structure": "a calculated one from the Materials Project"}, "values": {"sites": {"Ni": {"Vzz_1e21_V_per_m2": 1.49, "asymmetry": 0.0, "isotope": "61Ni", "quadrupole_coupling_size_MHz": 5.85, "highest_NQR_line_MHz": 2.93}, "Pd": {"Vzz_1e21_V_per_m2": null}, "Ge": {"Vzz_1e21_V_per_m2": -3.67, "asymmetry": 0.0, "Vzz_axis": "along c (towards a neighbouring Pd)", "isotope": "73Ge", "quadrupole_coupling_size_MHz": 17.4, "highest_NQR_line_MHz": 2.9}}}, "ground_state": {"method": "r²SCAN", "program": "our DFT code", "energy_above_hull_meV_per_atom": 0, "magnetic_order": "none"}, "notes_on_the_results": {"notes": ["In 10²¹ V/m², Vzz comes out as −4.13 (asymmetry 0.00) at Pd. That isn't given as a value, since it's what is left of large parts that cancel, on which our codes have disagreed.", "By Löwdin's projections, Ge's p orbital along the axis of Vzz holds 1.04 electrons, and the two across it 0.99 each on average. These counts move charge from anions to cations, so they compare only between sites with like neighbours, and to about 0.03 electron. So small an imbalance says little about the gradient.", "At Ni, a coarser mesh of k-points may change the gradient by up to a quarter, or by 0.04 × 10²¹ V/m² where it is small.", "The remaining notes are on the crystal's structure and ground state.", "Learned potentials relaxed some other structures of this formula and put them higher, and DFT didn't calculate them, so one may still be lower."]}, "run_times": {"this_property": ["Our DFT code, r²SCAN single point with electric field gradients (6 atoms, 4,608 k-points): 9 s on 16 vCPUs (AMD EPYC).", "Our DFT code, r²SCAN single point with electric field gradients (6 atoms, 2,250 k-points): 26 s on 4 vCPUs (Intel Xeon).", "Our DFT code, r²SCAN single point (6 atoms, 1,152 k-points): 25 s on 4 vCPUs (Intel Xeon).", "Together these used 5.8 vCPU-minutes."]}}